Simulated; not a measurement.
{"formula": "TiCu4Zn", "space_group": "F-43m", "property": "plasma frequency and Fermi velocity", "method": {"name": "r²SCAN", "program": "The DFT code and BoltzTraP2 26.3.1", "known_error": "In our tests on 28 metals, its plasma frequencies missed the measured ones by 13% in the median and were mostly too high, most of all in the magnets Fe and FeSn, at 1.7 and 2.6 times the measured."}, "notes": ["BoltzTraP2 interpolated the bands from 220 irreducible k-points. The sums over the Fermi surface are at 300 K, without spin–orbit coupling. The plasma frequency is Drude's, unscreened. All electrons are taken to have one mean free path λ, which isn't calculated. Correlations that make electrons heavier are left out."], "structure": {"cell": {"a": 6.746}, "sites": [["Ti", "4a", 0, 0, 0], ["Cu", "16e", 0.6249, 0.6249, 0.6249], ["Zn", "4c", 0.25, 0.25, 0.25]], "relaxed_in": "r²SCAN", "starting_structure": "a calculated one from the Alexandria database"}, "values": {"plasma_frequency_eV": 1.65, "rms_fermi_velocity_1e5_m_per_s": 2.29, "resistivity_times_mean_free_path_1e-16_ohm_m2": 45.4}, "ground_state": {"method": "r²SCAN", "program": "dft", "energy_above_hull_meV_per_atom": 58, "magnetic_order": "none"}, "notes_on_the_results": {"notes": ["On their own k-mesh, these sums have 0.25 states per eV and atom at the Fermi level."]}, "run_times": {"this_property": ["r²SCAN single point with band energies, 5 runs (6 atoms, 8×8×8 k-mesh): from 5 s (bands at 45 k-points) to 15 s (bands at 320 k-points) on 4 vCPUs (AMD EPYC), summing to 49 s.", "BoltzTraP2, band interpolation and Boltzmann transport, 3 runs (6 atoms, 4 bands): from 3 s (104 irreducible k-points) to 4 s (220 irreducible k-points) on 4 vCPUs (Intel Xeon), summing to 11 s.", "Together these used 4.0 vCPU-minutes."]}}